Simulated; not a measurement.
{"formula": "Ti2RhPt6", "space_group": "C2/m", "property": "orbital make-up of the electronic states", "method": {"name": "r²SCAN, with Löwdin's projections of the states", "program": "our DFT code", "known_error": "In our tests on 61 crystals, our DFT code and VASP agreed within 0.05 eV on a centre and 1 point on a share nine times in ten, but another choice of orbitals often changes a share by 10 to 60% of itself, and typically moves a centre by 0.1 eV, or by 0.3 for an early metal's d and 0.7 for a metal's p."}, "notes": ["Our DFT code projects the states on free atoms' orbitals, made orthogonal by Löwdin's method, and our own script averages over energy, so counts and shares are approximate.", "A shell's centre is the mean energy of the middle 80% of its filled states, over all its element's atoms, and its marks are the means around their 10% and 90% points. Its count includes its share of the bonds, so a formally empty shell has one too.", "Energies are from the Fermi level, and states are counted down to −12 eV, or −17 for Ti 3d. A shell may have gaps between its marks, so its centre is a mean and needn't be a level. Weight in a distant band can pull a mark far out, and the centre too.", "Densities of states are of both spins, and are converged to about 5%, except beside narrow peaks and in dips. Those at the Fermi level are averaged over about 0.1 eV, so beside a steep edge they take in its tail.", "The rest of the states lies in shells that aren't named, such as most elements' outer s, or in no orbital, as between the atoms. Most metals' empty p shells aren't projected on, so their neighbours' counts and shares take in part of that weight.", "These states are calculated without spin–orbit coupling, which would split Pt 5d."], "structure": {"cell": {"a": 11.869, "b": 3.84, "c": 6.238, "beta": 108.26}, "sites": [["Ti", "4i", 0.4429, 0, 0.6816], ["Rh", "2a", 0, 0, 0], ["Pt", "4i", 0.1027, 0, 0.6655], ["Pt", "4i", 0.2167, 0, 0.3388], ["Pt", "4i", 0.3335, 0, 0.9899]], "relaxed_in": "r²SCAN", "starting_structure": "a calculated one from the Alexandria database"}, "values": {"filled_shells": {"Ti 3d": {"electrons_per_atom": 2.8, "centre_eV": -2.77, "lower_mark_eV": -5.7, "upper_mark_eV": -0.4}, "Rh 4d": {"electrons_per_atom": 8.3, "centre_eV": -2.89, "lower_mark_eV": -5.5, "upper_mark_eV": -0.8}, "Pt 5d": {"electrons_per_atom": 8.9, "centre_eV": -3.68, "lower_mark_eV": -6.0, "upper_mark_eV": -1.2}}, "states_at_the_fermi_level_per_eV_per_atom": 0.72, "mean_states_per_eV_per_atom_in_ranges_from_the_fermi_level": {"−1.5 to 0 eV": 0.85, "−0.3 to 0 eV": 0.76, "0 to 0.3 eV": 0.64, "0 to 1.5 eV": 0.73}, "shares_at_the_fermi_level_percent": {"Pt 5d": 48, "Ti 3d": 23, "Rh 4d": 13, "the rest": 15}, "states_at_the_fermi_level_per_eV_per_atom_of_its_element": {"Ti 3d": 0.75, "Rh 4d": 0.86, "Pt 5d": 0.52}}, "ground_state": {"method": "r²SCAN", "program": "our DFT code", "energy_above_hull_meV_per_atom": 67, "magnetic_order": "none"}, "notes_on_the_results": {"notes": ["Within 1.5 eV of the Fermi level the density of states, per eV and atom and averaged over about 0.1 eV, is highest (1.23) at the lower end of that range. Within 1.5 eV of the Fermi level it is lowest (0.44) at +0.50 eV."]}, "run_times": {"this_property": ["Our DFT code, r²SCAN single point with density of states (9 atoms, 600 k-points, 3,564-point k-mesh for the density of states): 64 s on 16 vCPUs (AMD EPYC)."]}}